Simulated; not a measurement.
{"formula": "CsK2HgCl5", "space_group": "Immm", "property": "relaxed structure and formation energy", "method": {"name": "r²SCAN+rVV10", "program": "dft"}, "notes": ["A learned potential took the relaxation's first steps, and DFT finished it. No distortion of lower symmetry was looked for, except any that an order of spins or orbitals brings, so the crystal may be unstable against one.", "The values with spin–orbit coupling rest on a further run, with no atom moved. All the others leave it out.", "The hull is built from a list of measured and predicted phases of these elements, in the same method. Most of those were relaxed by a learned potential and then loosely by DFT, which in a few left the potential's cell as it was.", "A label such as Cl1 counts that element's sites, in the structure's order.", "The formation energy is relative to bcc Cs, bcc K, solid Hg and Cl₂ molecules.", "Our list of phases has no other structure of this formula, so none was compared.", "The gap of a halide in r²SCAN+rVV10 is typically 25 to 35% too narrow, by our tests."], "values": {"formation_energy_eV_per_atom": -1.825, "energy_above_hull_meV_per_atom": 26, "cohesive_energy_eV_per_atom": 2.93, "band_gap_eV": 2.43, "gap_is_direct": false, "least_direct_gap_eV": 2.76, "density_g_per_cm3": 3.46, "volume_Å3_per_atom": 31.42, "magnetic_order": "none", "formation_energy_with_spin_orbit_eV_per_atom": -1.822, "band_gap_with_spin_orbit_eV": 2.38, "least_direct_gap_with_spin_orbit_eV": 2.74, "dimensions_of_bonding": 3, "is_polar": false, "nearest_neighbours_Å": {"Hg–Cl": 2.56, "K–Cl": 3.04, "Cs–Cl": 3.72}, "neighbours": {"Cs": "10 Cl (2 at 3.72 and 8 at 3.74 Å)", "K": "7 Cl (1 at 3.04, 2 at 3.06 and 4 at 3.32 Å)", "Hg": "6 Cl (2 at 2.56 and 4 at 2.69 Å) [HgCl₆ octahedron, angles 86 to 94°]", "Cl1": "2 Hg at 2.56 Å (180° apart), 2 K at 3.04 Å and 2 Cs at 3.72 Å", "Cl2": "1 Hg at 2.69 Å, 3 K (1 at 3.06 and 2 at 3.32 Å) and 2 Cs at 3.74 Å"}, "shortest_distances_of_other_pairs_Å": {"K–Hg": 3.98}, "lowest_mixture_of_other_formulas": [{"formula": "CsHgCl3", "space_group": "P3_2", "share_of_atoms": 0.556, "formation_energy_eV_per_atom": -1.502, "structure_is_from": "the Materials Project"}, {"formula": "KCl", "space_group": "Fm-3m", "share_of_atoms": 0.444, "formation_energy_eV_per_atom": -2.288, "structure_is_from": "the Materials Project"}], "energy_above_that_mixture_meV_per_atom": 26}, "structure": {"cell": {"a": 5.122, "b": 7.439, "c": 14.842}, "sites": [["Cs", "2a", 0, 0, 0], ["K", "4j", 0.5, 0, 0.295], ["Hg", "2c", 0.5, 0.5, 0], ["Cl", "2d", 0.5, 0, 0.5], ["Cl", "8l", 0, 0.2457, 0.3673]], "relaxed_in": "r²SCAN+rVV10", "before_relaxation": {"source": "a calculated one from the Alexandria database", "space_group": "Immm", "cell": {"a": 5.255, "b": 7.668, "c": 15.099}, "sites": [["Cs", "2a", 0, 0, 0], ["K", "4j", 0.5, 0, 0.2941], ["Hg", "2c", 0.5, 0.5, 0], ["Cl", "2d", 0.5, 0, 0.5], ["Cl", "8l", 0, 0.2428, 0.368]]}}, "notes_on_the_results": {"notes": ["Through its 6 Cl, Hg shares corners with 2 Hg (Hg–Cl–Hg 180°). That count leaves out Cs and K.", "No moments survive from a start with parallel spins.", "The band gap is indirect, from the zone-boundary point k = (0.5, 0.5, 0) to Γ. The least direct gap lies at Γ. Here k is in the reciprocal axes of the conventional cell."], "on_the_method": {"known_error": "On compounds with a large volume per atom in our tests, it missed measured formation enthalpies by 0.06 eV per atom and volumes by 1.7% on average. Its competing phases and elements may have used any of our builds. Put on one zero, their energies agreed within 0.13 meV per atom in nine of ten, but about one magnetic run in fifty ended in another state."}}, "run_times": {"relaxation_and_ground_state": ["The learned potential PET-MAD, first guess at the structure, which DFT may not use (9 atoms): 16 s on 4 vCPUs (AMD EPYC).", "r²SCAN+rVV10 single point, 3 runs (9 atoms): from 10 s (135 k-points) to 24 s (45 k-points, spin-polarised) on 4 vCPUs, summing to 46 s.", "r²SCAN+rVV10 relaxation (9 atoms, 45 k-points, 5 steps): 14 s on 4 vCPUs (Intel Xeon).", "r²SCAN+rVV10 single point with band energies, 2 runs (9 atoms, 45 k-points): 15 s (bands at 9 k-points) and 18 s (bands at 43 k-points) on 4 vCPUs (Intel Xeon).", "r²SCAN+rVV10+SOC single point with band energies (9 atoms, 24 k-points, bands at 10 k-points): 17 s on 16 vCPUs (Intel Xeon).", "Together these used 12 vCPU-minutes."]}}